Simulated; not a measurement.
{"formula": "Ba2YInSe5", "space_group": "Cmc2_1", "property": "an insulator's gap by GW with its levels iterated, and r²SCAN's screening held", "method": {"name": "evGW₀, starting from the crystal as relaxed in r²SCAN+rVV10", "program": "VASP 6.6.1; our DFT code", "as_run": ["evGW₀, by VASP on top of our DFT code's G₀W₀, on the structure that r²SCAN+rVV10 relaxed in our DFT code, without spin–orbit coupling or phonons. The levels in G are iterated, while the orbitals and the screening stay r²SCAN's."], "by_quantity": ["band gap, least direct gap: evGW₀"], "in_general": "The quasiparticle levels are put back into the Green's function until they reproduce themselves, while the orbitals and the screening stay r²SCAN's. That suits s and p semiconductors, and fails where r²SCAN's bands are poor. Spin–orbit coupling and phonons are left out. On nine simple solids it missed measured gaps, with phonons' effect removed, by 0.1 eV on average and 0.4 at worst. Our DFT code calculates the first step and VASP the further cycles. Our own scripts extrapolate the first step in plane waves and k-points, add the cycles' change, and interpolate onto denser bands."}, "notes": ["evGW₀, by VASP on top of our DFT code's G₀W₀, on the structure that r²SCAN+rVV10 relaxed in our DFT code, without spin–orbit coupling or phonons. The levels in G are iterated, while the orbitals and the screening stay r²SCAN's."], "values": {"band_gap_by_evGW₀_in_eV": 2.66, "least_direct_gap_by_evGW₀_in_eV": 2.66}, "structure": {"cell": {"a": 4.27, "b": 18.811, "c": 13.322}, "sites": [["Ba", "4a", 0, 0.1172, 0], ["Ba", "4a", 0, 0.1325, 0.3679], ["Y", "4a", 0, 0.2107, 0.6639], ["In", "4a", 0, 0.4482, 0.2449], ["Se", "4a", 0, 0.05, 0.6314], ["Se", "4a", 0, 0.291, 0.0238], ["Se", "4a", 0, 0.3129, 0.3127], ["Se", "4a", 0, 0.3568, 0.6813], ["Se", "4a", 0, 0.4948, 0.9163]], "relaxed_in": "r²SCAN+rVV10", "starting_structure": "a measured one from the Crystallography Open Database"}, "notes_on_the_results": {"notes": ["Band gap by evGW₀: 2.66 eV, direct, at Γ.", "Between the two edge states r²SCAN gives a gap of 1.60 eV, one step of GW from it gives 2.52 and evGW₀ gives 2.66.", "One step keeps only the share Z of the correction, 0.77 at the top and 0.80 at the bottom, and iterating the levels restores part of the rest.", "Convergence: the first step is our DFT code's, extrapolated in its k-mesh and basis, with a remainder that is fitted to higher cutoffs in small cells. What the cycles add to it is VASP's, on 3 k-points with the screening cut off at 100 eV. The numerical error is about ±0.09 eV, its largest part from the first step's extrapolations.", "Spin–orbit coupling narrows r²SCAN's gap by 0.10 eV, which isn't included."], "on_the_method": {"caveats": ["The numerical error is about ±0.09 eV, its largest part from the first step's extrapolations."], "uncertainty_of_the_calculation": {"band gap": "0.09 eV"}}}, "run_times": {"this_calculation": ["Our DFT code, G₀W₀@r²SCAN quasiparticle energies with their ground state, 3 runs (18 atoms): from 87 s (3 k-points, 1,339 bands, 100 eV screening cutoff) to 2.6 min (5 k-points, 1,339 bands, 100 eV screening cutoff) on 4 vCPUs (AMD EPYC), summing to 6.5 min.", "Our DFT code, G₀W₀@r²SCAN quasiparticle energies with their ground state, 2 runs (18 atoms): 2.5 min (3 k-points, 2,707 bands, 165 eV screening cutoff) and 2.5 min (10 k-points, 1,339 bands, 100 eV screening cutoff) on 16 vCPUs.", "Our DFT code, G₀W₀@r²SCAN quasiparticle energies with their ground state (18 atoms, 3 k-points, 5,225 bands, 260 eV screening cutoff): 4.3 min on 60 vCPUs (AMD EPYC).", "Our DFT code, r²SCAN+rVV10 single point with band energies (18 atoms, 20 k-points, bands at 3 k-points): 22 s on 4 vCPUs (AMD EPYC).", "Our DFT code, r²SCAN single point, 2 runs (18 atoms): 20 s (20 k-points) and 53 s (80 k-points) on 4 vCPUs (AMD EPYC).", "Our DFT code, r²SCAN single point with band energies (18 atoms, 20 k-points, bands at 48 k-points): 21 s on 16 vCPUs (AMD EPYC).", "Our DFT code, r²SCAN single point with band energies (18 atoms, 20 k-points, bands at 4 k-points): 43 s on 4 vCPUs (AMD EPYC).", "Our DFT code, r²SCAN+SOC single point with band energies (18 atoms, 20 k-points, with a search for the band edges over many further k-points): 62 s on 16 vCPUs (AMD EPYC)."]}}